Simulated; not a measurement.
{"formula": "AlC3NS2Cl5", "space_group": "P-1", "property": "orbital make-up of the electronic states", "method": {"name": "r²SCAN+rVV10, with Löwdin's projections of the states", "program": "our DFT code", "known_error": "In our tests on 61 crystals, our DFT code and VASP agreed within 0.05 eV on a centre and 1 point on a share nine times in ten, but another choice of orbitals often changes a share by 10 to 60% of itself, and typically moves a centre by 0.1 eV, or by 0.3 for an early metal's d and 0.7 for a metal's p."}, "notes": ["Our DFT code projects the states on free atoms' orbitals, made orthogonal by Löwdin's method, and our own script averages over energy, so counts and shares are approximate.", "A shell's centre is the mean energy of the middle 80% of its filled states, over all its element's atoms, and its marks are the means around their 10% and 90% points. Its count includes its share of the bonds, so a formally empty shell has one too.", "Energies are from the valence-band top, and states are counted down to −12 eV. A shell may have gaps between its marks, so its centre is a mean and needn't be a level. Weight in a distant band can pull a mark far out, and the centre too.", "The shares of the highest filled and the lowest empty state are means over any states that are degenerate with them. Those within 0.3 eV can differ, since a flatter band nearby can outweigh that state.", "The rest of the states lies in shells that aren't named, such as most elements' outer s, or in no orbital, as between the atoms."], "caution": "Some of these results are doubtful; see the notes after them.", "structure": {"cell": {"a": 6.973, "b": 7.133, "c": 11.359, "alpha": 105.89, "beta": 101.88, "gamma": 98.92}, "sites": [["Al", "2i", 0.2002, 0.2049, 0.3096], ["C", "2i", 0.3285, 0.4844, 0.9056], ["C", "2i", 0.3445, 0.6026, 0.0307], ["C", "2i", 0.4845, 0.3828, 0.8768], ["N", "2i", 0.1719, 0.4638, 0.8086], ["S", "2i", 0.1781, 0.3329, 0.6747], ["S", "2i", 0.4435, 0.2482, 0.7203], ["Cl", "2i", 0.0863, 0.9381, 0.8226], ["Cl", "2i", 0.1641, 0.7244, 0.0667], ["Cl", "2i", 0.2143, 0.5046, 0.4224], ["Cl", "2i", 0.2424, 0.0258, 0.4356], ["Cl", "2i", 0.4384, 0.2074, 0.2172]], "relaxed_in": "r²SCAN+rVV10", "starting_structure": "a measured one from the Crystallography Open Database"}, "values": {"filled_shells": {"Al 3p": {"electrons_per_atom": 0.8, "centre_eV": -2.8, "lower_mark_eV": -3.5, "upper_mark_eV": -1.7}, "C 2p": {"electrons_per_atom": 2.4, "centre_eV": -5.85, "lower_mark_eV": -10.1, "upper_mark_eV": -1.5}, "N 2p": {"electrons_per_atom": 3.3, "centre_eV": -4.29, "lower_mark_eV": -8.2, "upper_mark_eV": -1.9}, "S 3p": {"electrons_per_atom": 3.3, "centre_eV": -4.35, "lower_mark_eV": -8.3, "upper_mark_eV": -1.7}, "Cl 3p": {"electrons_per_atom": 5.4, "centre_eV": -1.96, "lower_mark_eV": -4.3, "upper_mark_eV": -0.8}}, "shares_within_0.3_eV_of_the_valence_band_top_percent": {"Cl 3p": 38, "C 2p": 36, "S 3p": 20, "N 2p": 4, "the rest": 1}, "shares_within_0.3_eV_of_the_conduction_band_bottom_percent": {"S 3p": 56, "N 2p": 19, "C 2p": 14, "Cl 3p": 9, "the rest": 2}, "shares_of_the_highest_filled_state_percent": {"Cl 3p": 42, "C 2p": 33, "S 3p": 19, "N 2p": 4, "the rest": 1}, "shares_of_the_lowest_empty_state_percent": {"S 3p": 59, "N 2p": 19, "C 2p": 15, "Cl 3p": 5, "the rest": 2}}, "ground_state": {"method": "r²SCAN+rVV10", "program": "our DFT code", "energy_above_hull_meV_per_atom": 92, "magnetic_order": "none"}, "notes_on_the_results": {"notes": ["What a shell has below the lowest energy that is counted, as in the 2s bands of N, O and F, is left out, so its count can be short. That limit may run through a band here, so the marks and centres of C 2p may depend on it.", "The remaining notes are on the crystal's structure and ground state.", "In our tests on crystals of molecules, so narrow a gap in r²SCAN+rVV10 was typically 25 to 40% narrower than HSE06's, which may itself be too narrow."]}, "run_times": {"this_property": ["Our DFT code, r²SCAN+rVV10 single point with density of states (24 atoms, 75 k-points, 486-point k-mesh for the density of states): 2.0 min on 16 vCPUs (Intel Xeon)."]}}